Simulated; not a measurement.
{"formula": "La4AsTe3", "space_group": "R-3m", "property": "relaxed structure and formation energy", "method": {"name": "r²SCAN+rVV10", "program": "dft"}, "notes": ["A learned potential took the relaxation's first steps, and DFT finished it. No distortion of lower symmetry was looked for, except any that an order of spins or orbitals brings, so the crystal may be unstable against one.", "The values with spin–orbit coupling rest on a further run, with no atom moved. All the others leave it out.", "The hull is built from a list of measured and predicted phases of these elements, in the same method. Most of those were relaxed by a learned potential and then loosely by DFT, which in a few left the potential's cell as it was.", "The states at the Fermi level are averaged over about 0.1 eV.", "A label such as La1 counts that element's sites, in the structure's order.", "The formation energy is relative to double hcp La, grey As and trigonal Te."], "values": {"formation_energy_eV_per_atom": -1.869, "energy_above_hull_meV_per_atom": 7, "cohesive_energy_eV_per_atom": 5.31, "band_gap_eV": 0.0, "states_at_fermi_level_per_eV_per_atom": 0.5, "unenhanced_sommerfeld_coefficient_mJ_per_K2_per_mol_of_atoms": 1.17, "density_g_per_cm3": 6.45, "volume_Å3_per_atom": 32.63, "magnetic_order": "none", "formation_energy_with_spin_orbit_eV_per_atom": -1.865, "band_gap_with_spin_orbit_eV": 0.0, "states_at_fermi_level_with_spin_orbit_per_eV_per_atom": 0.49, "dimensions_of_bonding": 3, "is_polar": false, "nearest_neighbours_Å": {"La–As": 3.06, "La–Te": 3.2}, "neighbours": {"La1": "6 Te (3 at 3.20 and 3 at 3.25 Å) [LaTe₆ octahedron]", "La2": "3 As at 3.06 Å and 3 Te at 3.29 Å [LaAs₃Te₃ octahedron, angles 86 to 94°]", "As": "6 La at 3.06 Å", "Te1": "6 La at 3.20 Å", "Te2": "6 La (3 at 3.25 and 3 at 3.29 Å)"}, "lowest_mixture_of_other_formulas": [{"formula": "La3AsTe2", "space_group": "C2/m", "share_of_atoms": 0.5, "formation_energy_eV_per_atom": -1.887, "structure_is_from": "Alexandria"}, {"formula": "La6AsTe5", "space_group": "C2/m", "share_of_atoms": 0.5, "formation_energy_eV_per_atom": -1.866, "structure_is_from": "Alexandria"}], "energy_above_that_mixture_meV_per_atom": 7}, "structure": {"cell": {"a": 4.477, "c": 45.109}, "sites": [["La", "6c", 0, 0, 0.1249], ["La", "6c", 0, 0, 0.3695], ["As", "3a", 0, 0, 0], ["Te", "3b", 0, 0, 0.5], ["Te", "6c", 0, 0, 0.2521]], "relaxed_in": "r²SCAN+rVV10", "before_relaxation": {"source": "a calculated one from the Alexandria database", "space_group": "R-3m", "cell": {"a": 4.498, "c": 45.015}, "sites": [["La", "6c", 0, 0, 0.1247], ["La", "6c", 0, 0, 0.3696], ["As", "3a", 0, 0, 0], ["Te", "3b", 0, 0, 0.5], ["Te", "6c", 0, 0, 0.2521]]}}, "notes_on_the_results": {"notes": ["Through its 6 Te, La1 shares edges with 12 La, and corners with 6 La (La–Te–La 179 to 180°). Through its 3 As and 3 Te, La2 shares edges with 12 La, and corners with 6 La (La–As/Te–La 179 to 180°).", "Another structure of this formula, one from Alexandria in space group Cmmm, lies 4 meV per atom below the crystal, which counts as a tie, and has nearly the same volume.", "No lower state came from starting with parallel or opposed spins."], "on_the_method": {"known_error": "On compounds with a large volume per atom in our tests, it missed measured formation enthalpies by 0.06 eV per atom and volumes by 1.7% on average. Its competing phases and elements may have used any of our builds. Put on one zero, their energies agreed within 0.13 meV per atom in nine of ten, but about one magnetic run in fifty ended in another state."}}, "run_times": {"relaxation_and_ground_state": ["The learned potential PET-MAD, first guess at the structure, which DFT may not use (8 atoms): 15 s on 4 vCPUs (AMD EPYC).", "r²SCAN+rVV10 single point, 7 runs (8 atoms): from 11 s (128 k-points, light settings) to 23 s (128 k-points, spin-polarised, light settings) on 4 vCPUs (Intel Xeon), summing to 1.9 min.", "r²SCAN+rVV10 single point, 3 runs (16 atoms, 64 k-points, spin-polarised, light settings): 11 to 13 s each on 16 vCPUs (Intel Xeon), summing to 37 s.", "r²SCAN+rVV10 relaxation (8 atoms, 169 k-points, 4 steps): 28 s on 16 vCPUs (Intel Xeon).", "r²SCAN+rVV10 single point with band energies (8 atoms, 196 k-points, bands at 104 k-points): 21 s on 16 vCPUs (Intel Xeon).", "r²SCAN+rVV10 single point with density of states (8 atoms, 100 k-points, 800-point k-mesh for the density of states): 8 s on 16 vCPUs (Intel Xeon).", "r²SCAN+rVV10+SOC single point with density of states (8 atoms, 100 k-points, 800-point k-mesh for the density of states): 17 s on 16 vCPUs (AMD EPYC).", "Together these used 38 vCPU-minutes."]}}